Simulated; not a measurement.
{"material": "bilayer Ni₂SbTe₂", "family": "van der Waals bilayers", "design": {"layer": "Ni2SbTe2"}, "joint": "bilayer Ni₂SbTe₂", "method": "Two layers in vacuum, at 0 K, with their atoms and lattice relaxed in r²SCAN+rVV10 (PAW, 500 eV, and 700 eV for the lattice). They are also pressed up to 1.2 Å closer and relaxed again, and the lower minimum is kept. Stiffnesses are those between the layers' centres of mass, with each plane of atoms free to move as a whole, and that for shear is the mean of two directions. The parted layers keep the joint's lattice. Where a crystal has two unlike gaps that alternate, only one is calculated. Band gaps are found on a k-mesh, where any spin–orbit shift is r²SCAN's, and any shift to HSE06 is interpolated from a mesh that may be coarser. Energies and forces have no spin–orbit coupling or dipole correction. No other stacking, magnetic order or charge-density wave is sought.", "check_against_measurements": {"summary": "Against the shear modes of few-layer graphene, hBN and 18 stacks of chalcogenides, measured by Raman scattering or pump and probe, the mean shear stiffness was 38% off in a change between two of them, and it met the check's bar only without Bi₂Te₃ (Zhao et al., 2014), which had been set aside beforehand. It was too low in every case, and by 26 to 62% in the tellurides, among them MnBi₂Te₄ (Bartram et al., 2022), the only magnet or ternary, and one crystal's softer direction was threefold off (Froehlicher et al., 2017). Against breathing modes the normal stiffness was too low in 17 of 20 crystals, and most of its error is from Bi₂Te₃ and MnBi₂Te₄, whose measurements others contradict. The gap was 0.15 Å wider on average than 26 bulk crystals' (Crystallography Open Database), or 0.08 Å without the four whose outermost atoms are pnictogens. The work of separation missed its bar, and at 0.19 J/m² off in a change did no better than predicting none.", "properties": {"shear stiffness": {"bar": "met", "least_change_taken_as_resolved": "40%"}, "normal stiffness": {"bar": "missed, with an error in a change of 76% on all 20 crystals, against a bar of 28%, and 104% for predicting no change", "least_change_taken_as_resolved": "80%"}, "gap between the layers": {"bar": "missed, with an error in a change of 0.33 Å, against a bar of 0.15, and 0.64 for predicting no change", "least_change_taken_as_resolved": "0.35 Å"}}, "failed": {"work of separation": "an error in a change of 0.19 J/m², against a bar of 0.10 and 0.19 for predicting no change"}}, "start": "The layers began as they lie in a library's structure of the crystal, which a learned potential had relaxed. Their gap began at 3.08 Å. Once relaxed, they were pressed 1.2 Å closer and relaxed again, which led to the same energy, within 0.002 J/m².", "spins": "The spins began parallel. The cell's moment is 0.00 μB.", "k_mesh": [16, 16], "values": {"normal_stiffness_GPa_per_nm": 45.4, "breathing_mode_per_cm": 20.0, "breathing_mode_share_of_rigid_motion": 1.0, "shear_stiffness_GPa_per_nm": 29.2, "shear_modes_per_cm": [16.1, 16.1], "gap_between_outermost_nuclei_angstrom": 2.974, "nearest_atoms": "Te–Te", "nearest_distance_angstrom": 3.72, "work_of_separation_J_per_m2": 0.428, "rigid_pull_angstrom_and_J_per_m2": [[-0.352, 0.0472], [-0.172, 0.0092], [0.008, 0.0], [0.188, 0.0077], [0.368, 0.0259], [0.548, 0.0508], [0.728, 0.0798], [0.908, 0.1104], [1.088, 0.1411]], "one_layer_as_it_lies_in_the_joint": {"method": "r²SCAN+rVV10 without spin–orbit coupling", "band_gap_eV": 0}, "bilayer": {"method": "r²SCAN+rVV10 without spin–orbit coupling", "band_gap_eV": 0}}, "structure_before_relaxing": {"lattice_angstrom": [[3.9043, 0.0, 0.0], [-1.9521, 3.3812, 0.0], [0.0, 0.0, 29.16]], "symbols": ["Ni", "Sb", "Ni", "Te", "Te", "Ni", "Sb", "Te", "Ni", "Te"], "positions_angstrom": [[0.0, 0.0, 9.192], [0.0, 2.254, 10.511], [0.0, 0.0, 11.83], [1.952, 1.127, 7.983], [1.952, 1.127, 13.039], [0.0, 0.0, 17.33], [1.952, 1.127, 18.649], [0.0, 2.254, 16.121], [0.0, 0.0, 19.968], [0.0, 2.254, 21.177]], "layer": [0, 0, 0, 0, 0, 1, 1, 1, 1, 1]}, "structure": {"lattice_angstrom": [[3.8658, 0.0, 0.0], [-1.9329, 3.3479, 0.0], [0.0, 0.0, 29.16]], "symbols": ["Ni", "Sb", "Ni", "Te", "Te", "Ni", "Sb", "Te", "Ni", "Te"], "positions_angstrom": [[0.0, 0.0, 9.238], [0.0, 2.232, 10.535], [0.0, 0.0, 11.863], [1.933, 1.116, 7.991], [1.933, 1.116, 13.089], [0.0, 0.0, 17.289], [1.933, 1.116, 18.617], [0.0, 2.232, 16.063], [0.0, 0.0, 19.914], [0.0, 2.232, 21.161]], "layer": [0, 0, 0, 0, 0, 1, 1, 1, 1, 1]}, "run_times": ["r²SCAN+rVV10 relaxation of the lattice in the DFT code, 2 runs (10 atoms): 263 to 364 s each on 16 vCPUs (AMD EPYC, Intel Xeon).", "r²SCAN+rVV10 relaxation, 3 runs (5 to 10 atoms): 14 to 61 s each on 16 vCPUs (AMD EPYC).", "r²SCAN+rVV10 single points, 35 runs (10 atoms): 19 to 422 s each on 16 vCPUs (AMD EPYC, Intel Xeon).", "r²SCAN+rVV10 band edges, 2 runs (5 to 10 atoms): 39 to 44 s each on 16 vCPUs (AMD EPYC)."]}